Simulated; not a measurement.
{"formula": "Y3Fe6Co2Ni", "space_group": "R-3m", "property": "Bader charges", "method": {"name": "r²SCAN, with Bader's analysis of the density", "program": "our DFT code", "known_error": "In our tests on over 100 crystals, our DFT code's and VASP's mean charges of an element differed by 0.01 e in the median, and by about 0.3 e at most, in perchlorates, where our DFT code's match a calculation with all the electrons."}, "notes": ["Sites are numbered by element in the order of the structure's list, and are given only where an element's atoms differ by 0.05 e or more.", "A Bader charge is not an oxidation state: in a salt it's usually smaller, and in an alloy it also counts how the atoms share the space.", "Our own script averages the atoms' charges, and gives any maximum of the density on a bond between two like atoms of a non-metal or metalloid to those atoms.", "Electrons between the atoms, as in an electride, count as an atom's unless the density has a maximum there.", "The remaining notes are on the crystal's structure and ground state.", "r²SCAN puts the magnetic metals Cr, Fe and Co too low in energy beside many of their compounds, so one that has been made can seem unstable, most of all where that element is among its competing phases.", "r²SCAN can give a metal moments that are too large, or that the real one lacks, and can choose the wrong order."], "structure": {"cell": {"a": 5.132, "c": 24.481}, "sites": [["Y", "3a", 0, 0, 0], ["Y", "6c", 0, 0, 0.1419], ["Fe", "18h", 0.1668, 0.8332, 0.253], ["Co", "6c", 0, 0, 0.3317], ["Ni", "3b", 0, 0, 0.5]], "relaxed_in": "r²SCAN", "starting_structure": "a calculated one from the Open Quantum Materials Database"}, "values": {"mean_charges_e": {"Y": 1.51, "Fe": -0.39, "Co": -0.57, "Ni": -1.08}, "charges_of_unlike_sites_e": {"Y1": 1.66, "Y2": 1.44}, "mean_basin_volumes_Å3": {"Y": 15.0, "Fe": 15.6, "Co": 14.9, "Ni": 17.6}}, "ground_state": {"method": "r²SCAN", "program": "our DFT code", "energy_above_hull_meV_per_atom": 83, "magnetic_order": "ferromagnetic"}, "run_times": {"this_property": ["Our DFT code, r²SCAN single point with Bader charges (12 atoms, 500 k-points, spin-polarised): 34 s on 16 vCPUs (AMD EPYC)."]}}